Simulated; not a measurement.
{"material": "amorphous Si₇₅H₂₀C₅ at 2.280 g/cm³", "nominal_atomic_percent": {"C": 5.0, "H": 20.0, "Si": 75.0}, "how_its_cells_were_made": "Learned potentials (NEPs) cooled 6 melts of about 120 atoms (starting temperature 2000 to 2400 K) at 4.4 to 300 K/ps, at the stated density. Of several coolings of each, the amorphous one of lowest energy was annealed by the learned potential PET-MAD. The amorphous ones were 6 from NEP89. VASP, in r²SCAN+rVV10 without spin, then relaxed each glass's atoms at 0 K. Springs hindered gas molecules from forming while it was hot. The density is an input. So fast a quench leaves far more dangling bonds than a real film has, and the composition may really crystallise or unmix.", "caution": "Some of these results are doubtful; see the notes after them.", "remarks": ["Some of these results are doubtful; see the notes after them."], "cell": "Number 6 of 6. One cell's values scatter about the glass's.", "atoms_in_the_cell": {"C": 6, "H": 24, "Si": 90}, "structure": {"method": "A learned potential's quench, last relaxed in r²SCAN+rVV10 by our DFT code.", "cubic_cell_side_angstrom": 12.409, "positions_angstrom": {"C": [[11.94, 0.79, 11.16], [6.42, 6.54, 7.28], [0.02, 4.58, 10.08], [12.16, 3.49, 0.72], [11.52, 5.69, 10.55], [12.11, 7.07, 10.36]], "H": [[12.09, 0.41, 12.17], [0.19, 2.5, 0.75], [11.11, 3.4, 0.44], [8.96, 6.18, 8.33], [12.17, 7.29, 9.29], [11.38, 1.73, 11.24], [0.53, 7.05, 5.84], [0.74, 7.12, 10.72], [9.26, 3.54, 2.74], [11.28, 5.52, 11.6], [1.38, 6.41, 8.56], [0.49, 1.01, 10.7], [12.0, 3.6, 10.3], [10.56, 5.63, 10.02], [1.0, 4.64, 10.56], [0.18, 4.64, 9.0], [3.82, 8.85, 1.3], [11.85, 5.97, 7.67], [11.04, 6.0, 1.26], [0.63, 6.02, 0.06], [4.78, 12.32, 8.4], [0.28, 4.09, 0.0], [12.23, 3.95, 1.7], [10.88, 1.59, 1.7]], "Si": [[5.05, 3.08, 0.23], [7.07, 0.48, 6.71], [2.84, 1.59, 10.57], [1.83, 0.09, 7.24], [8.43, 1.81, 11.76], [11.75, 8.75, 2.89], [10.17, 3.55, 7.05], [10.85, 12.04, 10.18], [7.39, 10.98, 10.22], [6.74, 0.5, 9.02], [4.3, 8.66, 10.44], [9.6, 6.06, 0.88], [3.45, 11.44, 5.88], [6.25, 5.2, 3.41], [2.56, 6.26, 4.34], [1.88, 9.54, 6.1], [0.42, 10.32, 4.33], [3.13, 7.49, 6.25], [5.7, 6.62, 0.33], [11.37, 10.06, 9.21], [11.02, 4.51, 5.13], [5.46, 3.83, 10.49], [8.32, 3.99, 8.41], [6.49, 4.56, 1.19], [9.11, 1.54, 6.32], [9.95, 0.49, 4.39], [11.27, 11.47, 5.62], [7.96, 10.03, 4.27], [11.66, 6.43, 6.28], [8.21, 7.2, 7.54], [1.34, 10.84, 0.82], [1.04, 10.35, 8.15], [10.11, 0.84, 8.39], [7.19, 3.88, 5.02], [8.47, 11.88, 2.98], [2.72, 9.36, 2.19], [3.6, 6.88, 11.78], [4.77, 2.9, 7.29], [6.49, 4.61, 7.11], [7.91, 10.72, 6.5], [2.11, 3.97, 4.86], [11.14, 8.55, 11.02], [8.53, 4.08, 0.12], [4.11, 5.61, 9.87], [3.59, 2.98, 3.41], [11.6, 1.29, 2.97], [2.67, 5.95, 8.03], [7.14, 6.97, 10.81], [6.12, 9.59, 7.54], [4.91, 1.89, 9.42], [5.6, 7.19, 8.99], [9.06, 11.95, 11.57], [4.86, 11.73, 0.02], [10.12, 10.12, 7.18], [9.5, 10.87, 1.12], [4.31, 6.17, 2.79], [2.85, 10.25, 9.61], [9.94, 7.99, 6.15], [2.9, 1.02, 2.38], [7.83, 9.27, 0.72], [11.61, 9.73, 0.71], [11.85, 2.22, 7.95], [5.0, 1.07, 5.78], [9.06, 7.81, 11.8], [5.8, 2.32, 3.99], [5.93, 8.88, 4.09], [1.85, 6.27, 0.84], [7.7, 8.87, 9.13], [9.09, 4.53, 3.86], [0.08, 1.03, 6.08], [5.97, 9.88, 11.67], [1.36, 7.52, 2.76], [3.09, 4.43, 1.6], [2.61, 3.77, 7.16], [4.33, 10.97, 7.95], [6.67, 0.84, 2.42], [9.61, 8.37, 3.89], [2.82, 2.43, 0.41], [1.69, 2.09, 8.55], [0.12, 2.81, 4.47], [8.51, 6.58, 2.87], [4.73, 11.99, 2.31], [6.34, 1.18, 0.15], [5.47, 7.8, 6.17], [8.43, 1.96, 9.48], [6.56, 7.83, 2.12], [4.13, 10.38, 3.83], [2.73, 11.77, 11.4], [7.65, 4.75, 10.46], [0.97, 12.13, 2.76]]}}, "density": {"method": "It's an input.", "g_per_cm3": 2.28}, "pressure": {"method": "The static pressure at that density, in r²SCAN+rVV10 by our DFT code.", "known_error": "It was within 1.5 GPa of VASP's in 19 films. It depends on the quench, and isn't a prediction of a deposited film's stress.", "gpa": 2.8}, "thermal_conductivity": {"method": "Calculated by the harmonic theory of Allen and Feldman, in r²SCAN+rVV10 without spin, by our plane-wave PAW DFT code. That relaxed the cell's atoms again at its volume, to 0.003 eV/Å, and found its force constants by perturbation theory, at 500 eV and the k-point (¼, ¼, ¼). They were interpolated to 4×4×4 wavevectors, with the long-ranged forces of the Born charges. A mode's diffusivity sums its couplings to the others by the heat flux, and we gave that sum's delta function a Gaussian's standard deviation of 1.1 meV, which is four spacings of the lower half of the modes. The modes have Bose–Einstein statistics, and the structure is frozen at every temperature. Anharmonicity, the long free paths of sound waves, any electrons' heat and a film's interfaces are left out.", "known_error": "It failed its check, and can read far too low. For 17 films of silicon nitride, silicon and carbon at room temperature, it gave a median 0.7 of the measured value, and 0.4 to 1.0 for eight in ten. It told them apart no better than one constant does. Hydrogenated silicon came out at a third of the measured value, and a bulk diamond-like carbon at under a tenth. Three carbon films read 0.8 to 1.5 at room temperature, and 0.4 to 0.9 at 100 K.", "cautions": ["Some of these results are doubtful; see the notes after them."], "at_300_k_w_per_m_k": 0.642, "along_x_y_and_z_at_300_k_w_per_m_k": [0.619, 0.671, 0.636], "by_temperature_w_per_m_k": {"100 K": 0.393, "150 K": 0.51, "200 K": 0.577, "250 K": 0.617, "300 K": 0.642, "400 K": 0.67, "500 K": 0.684, "600 K": 0.692}, "notes_on_the_results": {"cautions": ["In this cell, halving or doubling the Gaussian changes the value at 100 K by 11%."]}}, "dielectric_response": {"method": "Perturbation theory in r²SCAN+rVV10 by our DFT code, on a shifted 2×2×2 mesh, with the ions' part from the harmonic modes at Γ. One soft mode can dominate that part in a cell.", "known_error": "These weren't checked against measurements, and defect levels in a quenched cell's gap can inflate them. In 16 cells the electronic constant was a median 7% above that of a method in VASP, and the static one 11%.", "electronic_dielectric_constant": 18.4, "static_dielectric_constant": 21.1, "mean_born_charges_e": {"C": -0.87, "H": -0.29, "Si": 0.13}}, "notes_on_the_results": {"caution": ["Some or all of this glass's cells have partly unmixed, into domains about as wide as a cell. So the values can depend on the cell's size, and needn't be a uniform glass's."], "remarks": ["The cells together hold free molecules, which a real film might lose: 5 CH4."]}, "run_times": ["r²SCAN+rVV10 relaxation, perturbation theory with a field and Allen–Feldman sums in our DFT code (120 atoms): 1,610 s on 16 vCPUs (AMD EPYC)."]}